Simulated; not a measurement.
{"material": "amorphous Nb₀.₉B₀.₁O₁.₇₅N₀.₄₄ on GaN", "family": "amorphous insulators on GaN and silicon carbide", "design": {"channel": "GaN", "host": "Nb", "guest": "B", "share": 0.1, "nitrogen": 0.2}, "what": "one periodic stack of amorphous Nb₀.₉B₀.₁O₁.₇₅N₀.₄₄ and GaN(0001), with two interfaces", "formula": "Ga120Nb31B3H18N136O67", "method": "Quenched from the melt with the learned potential PET-MAD, and partly relaxed in r²SCAN with the channel's inner planes held. The barriers use this stack's line-up, HSE06 edges for the channel, and dielectric-dependent PBE0 edges for the vibrating glass. The channel is two mirrored halves, whose backs are capped with hydrogen and face each other across a gap.", "check_against_measurements": {"summary": "Barriers for holes were compared with 18 photoemission values from three groups, mostly of simple oxides on GaN. A change of insulator within one group's values was 0.63 eV off, against 1.03 eV for predicting no change, but among the metal oxides alone it was hardly better than predicting no change. Barriers for electrons failed the same check (1.6 eV off, no better than no change), and oxynitrides, the interface's own dipole and the other properties are unchecked.", "properties": {"barrier for holes": {"bar": "missed, with an error in a change of 0.63 eV, where 0.5 was allowed and predicting no change gives 1.03", "least_change_taken_as_resolved": "0.65 eV"}}, "failed": {"barrier for electrons": "an error in a change of 1.63 eV, against a bar of 0.50 and 1.60 for predicting no change"}}, "known_limit": "Against 12 measured cases on GaN and SiC, ten of this method's conduction edges were within about 0.8 eV, as often high as low. MgO's was about 3 eV too low, and that of an oxide of Al and Ti 1.5 eV too high. So a change in the barrier for electrons between insulators was no better than predicting none.", "caveats": ["By our own rule, a cell is partly crystallised if its cations' strongest Bragg peak is over half a perfect crystal's. Glassy ones have 0.15 to 0.4 of it, and some lie between.", "The hybrid's gaps of these glasses can miss those of real films by about 2 eV either way. Silica's is 9.9 eV against a measured 8.9 (Afanas'ev and Stesmans, 2000), and MgO's barriers on GaN are 2.3 eV for holes and 0.1 for electrons, against a measured 1.2 and 2.8 (Supardan and colleagues, 2019)."], "quench_ps": 13.8, "partly_crystallised": false, "strongest_bragg_peak_of_the_cations": 0.188, "barriers_ev": {"electrons": 0.43, "holes": 0.404}, "r2scan_gap_at_one_k_point_ev": 1.832, "largest_force_left_ev_angstrom": 0.111, "structure_from_learned_potential": {"lattice_angstrom": [[9.567, 5.524, 0.0], [-9.567, 5.524, 0.0], [0.0, 0.0, 46.948]], "sites_fractional": [["Ga", 0.9975, 0.4982, 0.5962], ["Ga", 0.1617, 0.8281, 0.5972], ["Ga", 0.9953, 0.998, 0.598], ["Ga", 0.1637, 0.3303, 0.5978], ["Ga", 0.3306, 0.6656, 0.5979], ["Ga", 0.3347, 0.1674, 0.5964], ["Ga", 0.5025, 0.4967, 0.5962], ["Ga", 0.6659, 0.8296, 0.5981], ["Ga", 0.497, 0.9972, 0.5974], ["Ga", 0.6681, 0.3308, 0.5975], ["Ga", 0.8309, 0.6644, 0.5929], ["Ga", 0.83, 0.1635, 0.598], ["N", 0.1652, 0.6644, 0.5832], ["N", 0.3291, 0.9966, 0.5844], ["N", 0.1654, 0.1646, 0.5843], ["N", 0.3326, 0.4981, 0.5856], ["N", 0.4993, 0.8308, 0.5847], ["N", 0.5021, 0.3309, 0.5831], ["N", 0.6642, 0.6655, 0.5823], ["N", 0.829, 0.9969, 0.5839], ["N", 0.663, 0.1607, 0.5838], ["N", 0.8316, 0.4969, 0.5823], ["N", 0.0003, 0.8352, 0.5835], ["N", 0.9981, 0.3314, 0.584], ["Ga", 0.1666, 0.6665, 0.542], ["Ga", 0.3329, 0.9995, 0.5424], ["Ga", 0.1663, 0.1662, 0.5425], ["Ga", 0.3331, 0.4999, 0.5428], ["Ga", 0.5004, 0.8332, 0.5427], ["Ga", 0.5009, 0.3331, 0.542], ["Ga", 0.666, 0.6671, 0.5414], ["Ga", 0.8325, 0.9995, 0.5425], ["Ga", 0.6663, 0.1657, 0.5424], ["Ga", 0.8329, 0.4987, 0.5414], ["Ga", 0.0011, 0.8347, 0.5419], ["Ga", 0.9996, 0.3328, 0.5424], ["N", 0.0, 0.5, 0.5287], ["N", 0.1667, 0.8333, 0.5287], ["N", 0.0, 0.0, 0.5287], ["N", 0.1667, 0.3333, 0.5287], ["N", 0.3333, 0.6667, 0.5287], ["N", 0.3333, 0.1667, 0.5287], ["N", 0.5, 0.5, 0.5287], ["N", 0.6667, 0.8333, 0.5287], ["N", 0.5, 0.0, 0.5287], ["N", 0.6667, 0.3333, 0.5287], ["N", 0.8333, 0.6667, 0.5287], ["N", 0.8333, 0.1667, 0.5287], ["Ga", 0.0, 0.5, 0.487], ["Ga", 0.1667, 0.8333, 0.487], ["Ga", 0.0, 0.0, 0.487], ["Ga", 0.1667, 0.3333, 0.487], ["Ga", 0.3333, 0.6667, 0.487], ["Ga", 0.3333, 0.1667, 0.487], ["Ga", 0.5, 0.5, 0.487], ["Ga", 0.6667, 0.8333, 0.487], ["Ga", 0.5, 0.0, 0.487], ["Ga", 0.6667, 0.3333, 0.487], ["Ga", 0.8333, 0.6667, 0.487], ["Ga", 0.8333, 0.1667, 0.487], ["N", 0.1667, 0.6667, 0.4734], ["N", 0.3333, 1.0, 0.4734], ["N", 0.1667, 0.1667, 0.4734], ["N", 0.3333, 0.5, 0.4734], ["N", 0.5, 0.8333, 0.4734], ["N", 0.5, 0.3333, 0.4734], ["N", 0.6667, 0.6667, 0.4734], ["N", 0.8333, 1.0, 0.4734], ["N", 0.6667, 0.1667, 0.4734], ["N", 0.8333, 0.5, 0.4734], ["N", 0.0, 0.8333, 0.4734], ["N", 1.0, 0.3333, 0.4734], ["Ga", 0.1667, 0.6667, 0.4317], ["Ga", 0.3333, 1.0, 0.4317], ["Ga", 0.1667, 0.1667, 0.4317], ["Ga", 0.3333, 0.5, 0.4317], ["Ga", 0.5, 0.8333, 0.4317], ["Ga", 0.5, 0.3333, 0.4317], ["Ga", 0.6667, 0.6667, 0.4317], ["Ga", 0.8333, 1.0, 0.4317], ["Ga", 0.6667, 0.1667, 0.4317], ["Ga", 0.8333, 0.5, 0.4317], ["Ga", 0.0, 0.8333, 0.4317], ["Ga", 1.0, 0.3333, 0.4317], ["N", 0.0, 0.5, 0.418], ["N", 0.1667, 0.8333, 0.418], ["N", 0.0, 0.0, 0.418], ["N", 0.1667, 0.3333, 0.418], ["N", 0.3333, 0.6667, 0.418], ["N", 0.3333, 0.1667, 0.418], ["N", 0.5, 0.5, 0.418], ["N", 0.6667, 0.8333, 0.418], ["N", 0.5, 0.0, 0.418], ["N", 0.6667, 0.3333, 0.418], ["N", 0.8333, 0.6667, 0.418], ["N", 0.8333, 0.1667, 0.418], ["Ga", 0.0, 0.5, 0.3763], ["Ga", 0.1667, 0.8333, 0.3763], ["Ga", 0.0, 0.0, 0.3763], ["Ga", 0.1667, 0.3333, 0.3763], ["Ga", 0.3333, 0.6667, 0.3763], ["Ga", 0.3333, 0.1667, 0.3763], ["Ga", 0.5, 0.5, 0.3763], ["Ga", 0.6667, 0.8333, 0.3763], ["Ga", 0.5, 0.0, 0.3763], ["Ga", 0.6667, 0.3333, 0.3763], ["Ga", 0.8333, 0.6667, 0.3763], ["Ga", 0.8333, 0.1667, 0.3763], ["N", 0.1667, 0.6667, 0.3627], ["N", 0.3333, 1.0, 0.3627], ["N", 0.1667, 0.1667, 0.3627], ["N", 0.3333, 0.5, 0.3627], ["N", 0.5, 0.8333, 0.3627], ["N", 0.5, 0.3333, 0.3627], ["N", 0.6667, 0.6667, 0.3627], ["N", 0.8333, 1.0, 0.3627], ["N", 0.6667, 0.1667, 0.3627], ["N", 0.8333, 0.5, 0.3627], ["N", 0.0, 0.8333, 0.3627], ["N", 1.0, 0.3333, 0.3627], ["H", 0.3333, 1.0, 0.341], ["H", 0.1667, 0.1667, 0.341], ["H", 0.3333, 0.5, 0.341], ["H", 0.5, 0.8333, 0.341], ["H", 0.6667, 0.6667, 0.341], ["H", 0.6667, 0.1667, 0.341], ["H", 0.8333, 0.5, 0.341], ["H", 0.0, 0.8333, 0.341], ["H", 1.0, 0.3333, 0.341], ["Ga", 0.9959, 0.4986, 0.9973], ["Ga", 0.1625, 0.8329, 0.9983], ["Ga", 0.0, 0.0023, 0.9995], ["Ga", 0.1662, 0.3339, 0.0058], ["Ga", 0.3319, 0.6678, 0.998], ["Ga", 0.3348, 0.1695, 0.9995], ["Ga", 0.5035, 0.5043, 0.0014], ["Ga", 0.664, 0.8327, 0.9991], ["Ga", 0.5008, 0.0008, 0.0002], ["Ga", 0.6673, 0.3383, 0.9997], ["Ga", 0.8336, 0.6687, 0.0008], ["Ga", 0.8289, 0.1661, 0.0016], ["N", 0.164, 0.6654, 0.0116], ["N", 0.3319, 0.0007, 0.0122], ["N", 0.1688, 0.1687, 0.014], ["N", 0.3332, 0.5015, 0.0135], ["N", 0.4972, 0.8318, 0.0136], ["N", 0.4995, 0.3351, 0.0139], ["N", 0.6678, 0.6707, 0.0141], ["N", 0.8317, 0.9992, 0.0132], ["N", 0.6645, 0.1711, 0.014], ["N", 0.8335, 0.5007, 0.0141], ["N", 0.9998, 0.8365, 0.0138], ["N", 0.9992, 0.334, 0.0134], ["Ga", 0.1662, 0.6665, 0.0541], ["Ga", 0.333, 0.9996, 0.0546], ["Ga", 0.1671, 0.1656, 0.056], ["Ga", 0.3347, 0.5019, 0.0558], ["Ga", 0.4998, 0.8329, 0.055], ["Ga", 0.5004, 0.3334, 0.0553], ["Ga", 0.6677, 0.668, 0.0555], ["Ga", 0.833, 0.999, 0.055], ["Ga", 0.6658, 0.1675, 0.0554], ["Ga", 0.8334, 0.4999, 0.0552], ["Ga", 0.0003, 0.8336, 0.0551], ["Ga", 0.9987, 0.334, 0.0557], ["N", 0.0, 0.5, 0.069], ["N", 0.1667, 0.8333, 0.069], ["N", 0.0, 0.0, 0.069], ["N", 0.1667, 0.3333, 0.069], ["N", 0.3333, 0.6667, 0.069], ["N", 0.3333, 0.1667, 0.069], ["N", 0.5, 0.5, 0.069], ["N", 0.6667, 0.8333, 0.069], ["N", 0.5, 0.0, 0.069], ["N", 0.6667, 0.3333, 0.069], ["N", 0.8333, 0.6667, 0.069], ["N", 0.8333, 0.1667, 0.069], ["Ga", 0.0, 0.5, 0.1106], ["Ga", 0.1667, 0.8333, 0.1106], ["Ga", 0.0, 0.0, 0.1106], ["Ga", 0.1667, 0.3333, 0.1106], ["Ga", 0.3333, 0.6667, 0.1106], ["Ga", 0.3333, 0.1667, 0.1106], ["Ga", 0.5, 0.5, 0.1106], ["Ga", 0.6667, 0.8333, 0.1106], ["Ga", 0.5, 0.0, 0.1106], ["Ga", 0.6667, 0.3333, 0.1106], ["Ga", 0.8333, 0.6667, 0.1106], ["Ga", 0.8333, 0.1667, 0.1106], ["N", 0.1667, 0.6667, 0.1243], ["N", 0.3333, 1.0, 0.1243], ["N", 0.1667, 0.1667, 0.1243], ["N", 0.3333, 0.5, 0.1243], ["N", 0.5, 0.8333, 0.1243], ["N", 0.5, 0.3333, 0.1243], ["N", 0.6667, 0.6667, 0.1243], ["N", 0.8333, 1.0, 0.1243], ["N", 0.6667, 0.1667, 0.1243], ["N", 0.8333, 0.5, 0.1243], ["N", 0.0, 0.8333, 0.1243], ["N", 1.0, 0.3333, 0.1243], ["Ga", 0.1667, 0.6667, 0.166], ["Ga", 0.3333, 1.0, 0.166], ["Ga", 0.1667, 0.1667, 0.166], ["Ga", 0.3333, 0.5, 0.166], ["Ga", 0.5, 0.8333, 0.166], ["Ga", 0.5, 0.3333, 0.166], ["Ga", 0.6667, 0.6667, 0.166], ["Ga", 0.8333, 1.0, 0.166], ["Ga", 0.6667, 0.1667, 0.166], ["Ga", 0.8333, 0.5, 0.166], ["Ga", 0.0, 0.8333, 0.166], ["Ga", 1.0, 0.3333, 0.166], ["N", 0.0, 0.5, 0.1796], ["N", 0.1667, 0.8333, 0.1796], ["N", 0.0, 0.0, 0.1796], ["N", 0.1667, 0.3333, 0.1796], ["N", 0.3333, 0.6667, 0.1796], ["N", 0.3333, 0.1667, 0.1796], ["N", 0.5, 0.5, 0.1796], ["N", 0.6667, 0.8333, 0.1796], ["N", 0.5, 0.0, 0.1796], ["N", 0.6667, 0.3333, 0.1796], ["N", 0.8333, 0.6667, 0.1796], ["N", 0.8333, 0.1667, 0.1796], ["Ga", 0.0, 0.5, 0.2213], ["Ga", 0.1667, 0.8333, 0.2213], ["Ga", 0.0, 0.0, 0.2213], ["Ga", 0.1667, 0.3333, 0.2213], ["Ga", 0.3333, 0.6667, 0.2213], ["Ga", 0.3333, 0.1667, 0.2213], ["Ga", 0.5, 0.5, 0.2213], ["Ga", 0.6667, 0.8333, 0.2213], ["Ga", 0.5, 0.0, 0.2213], ["Ga", 0.6667, 0.3333, 0.2213], ["Ga", 0.8333, 0.6667, 0.2213], ["Ga", 0.8333, 0.1667, 0.2213], ["N", 0.1667, 0.6667, 0.2349], ["N", 0.3333, 1.0, 0.2349], ["N", 0.1667, 0.1667, 0.2349], ["N", 0.3333, 0.5, 0.2349], ["N", 0.5, 0.8333, 0.2349], ["N", 0.5, 0.3333, 0.2349], ["N", 0.6667, 0.6667, 0.2349], ["N", 0.8333, 1.0, 0.2349], ["N", 0.6667, 0.1667, 0.2349], ["N", 0.8333, 0.5, 0.2349], ["N", 0.0, 0.8333, 0.2349], ["N", 1.0, 0.3333, 0.2349], ["H", 0.3333, 1.0, 0.2566], ["H", 0.1667, 0.1667, 0.2566], ["H", 0.3333, 0.5, 0.2566], ["H", 0.5, 0.8333, 0.2566], ["H", 0.6667, 0.6667, 0.2566], ["H", 0.6667, 0.1667, 0.2566], ["H", 0.8333, 0.5, 0.2566], ["H", 0.0, 0.8333, 0.2566], ["H", 1.0, 0.3333, 0.2566], ["O", 0.143, 0.7994, 0.6376], ["N", 0.9527, 0.7904, 0.7365], ["Nb", 0.3251, 0.8356, 0.6583], ["O", 0.9459, 0.0055, 0.8686], ["Nb", 0.8531, 0.5345, 0.9368], ["O", 0.8447, 0.1683, 0.6371], ["O", 0.1205, 0.9308, 0.7849], ["Nb", 0.82, 0.8804, 0.736], ["O", 0.9736, 0.0097, 0.6366], ["O", 0.6387, 0.168, 0.6845], ["Nb", 0.6608, 0.9917, 0.9373], ["N", 0.4687, 0.3261, 0.6969], ["O", 0.6519, 0.8286, 0.959], ["O", 0.1642, 0.1398, 0.6817], ["Nb", 0.2444, 0.458, 0.7631], ["O", 0.7368, 0.3368, 0.7686], ["O", 0.3559, 0.202, 0.9596], ["O", 0.2784, 0.2952, 0.7515], ["N", 0.3544, 0.6478, 0.9583], ["B", 0.4684, 0.1433, 0.8212], ["Nb", 0.9363, 0.437, 0.7743], ["O", 0.1286, 0.18, 0.8972], ["O", 0.1167, 0.3408, 0.9382], ["O", 0.1313, 0.1753, 0.7959], ["Nb", 0.6327, 0.5327, 0.8718], ["O", 0.3822, 0.8669, 0.8763], ["Nb", 0.913, 0.474, 0.8788], ["O", 0.7749, 0.5099, 0.8568], ["O", 0.0637, 0.543, 0.8467], ["Nb", 0.496, 0.3895, 0.7347], ["O", 0.842, 0.6595, 0.9622], ["O", 0.2593, 0.0015, 0.9061], ["O", 0.7971, 0.2591, 0.855], ["N", 0.5824, 0.1647, 0.8027], ["Nb", 0.4476, 0.6832, 0.7146], ["O", 0.6525, 0.365, 0.9595], ["O", 0.4882, 0.2542, 0.9037], ["Nb", 0.4769, 0.7743, 0.873], ["O", 0.1819, 0.1212, 0.8526], ["N", 0.4793, 0.6018, 0.6841], ["Nb", 0.6343, 0.6429, 0.6597], ["O", 0.3869, 0.7947, 0.6927], ["O", 0.9548, 0.5057, 0.7368], ["N", 0.1995, 0.3801, 0.8543], ["Nb", 0.7954, 0.8847, 0.8458], ["O", 0.4609, 0.9753, 0.6369], ["B", 0.6012, 0.2471, 0.7771], ["N", 0.647, 0.7096, 0.8612], ["O", 0.7899, 0.6605, 0.6834], ["Nb", 0.0971, 0.932, 0.7065], ["O", 0.4495, 0.54, 0.7435], ["Nb", 0.9492, 0.1481, 0.7881], ["O", 0.2841, 0.9819, 0.6817], ["Nb", 0.2967, 0.3022, 0.8336], ["O", 0.1444, 0.5332, 0.7906], ["O", 0.357, 0.1561, 0.8114], ["O", 0.1398, 0.3083, 0.6373], ["Nb", 0.4956, 0.3459, 0.9381], ["O", 0.8616, 0.4752, 0.6829], ["O", 0.7862, 0.7908, 0.7723], ["Nb", 0.7201, 0.1344, 0.8281], ["O", 0.8864, 0.809, 0.8228], ["N", 0.7997, 0.3551, 0.911], ["O", 0.9938, 0.5189, 0.6354], ["Nb", 0.9161, 0.2967, 0.9307], ["N", 0.4815, 0.2399, 0.7618], ["O", 0.7047, 0.318, 0.6346], ["N", 0.2148, 0.0316, 0.7354], ["O", 0.0515, 0.3355, 0.7572], ["Nb", 0.9453, 0.7785, 0.7862], ["O", 0.8826, 0.0553, 0.7521], ["Nb", 0.2051, 0.5263, 0.8305], ["O", 0.3566, 0.5991, 0.8957], ["O", 0.5642, 0.0557, 0.9097], ["O", 0.0412, 0.036, 0.9617], ["O", 0.9631, 0.8567, 0.9141], ["O", 0.3774, 0.6822, 0.838], ["O", 0.6532, 0.526, 0.9119], ["O", 0.8386, 0.668, 0.6322], ["Nb", 0.4306, 0.0662, 0.8896], ["O", 0.9353, 0.2406, 0.6847], ["B", 0.0861, 0.0998, 0.8728], ["O", 0.3179, 0.6925, 0.6367], ["Nb", 0.9556, 0.639, 0.6564], ["N", 0.6929, 0.5181, 0.7353], ["O", 0.6383, 0.8225, 0.7233], ["Nb", 0.2025, 0.3787, 0.9024], ["N", 0.4657, 0.3946, 0.8516], ["O", 0.5333, 0.0021, 0.962], ["O", 0.4834, 0.1117, 0.8489], ["O", 0.9382, 0.6043, 0.7888], ["Nb", 0.3472, 0.1748, 0.674], ["Nb", 0.1066, 0.9523, 0.9354], ["O", 0.5444, 0.498, 0.6344], ["O", 0.1459, 0.8402, 0.9595], ["Nb", 0.4763, 0.639, 0.936], ["Nb", 0.0134, 0.1657, 0.6598], ["O", 0.3118, 0.4468, 0.802], ["O", 0.9346, 0.958, 0.7016], ["N", 0.881, 0.2678, 0.8006], ["N", 0.9692, 0.6199, 0.9034], ["O", 0.3798, 0.4235, 0.9205], ["O", 0.0385, 0.3981, 0.8945], ["N", 0.8148, 0.0152, 0.8134], ["O", 0.6417, 0.9446, 0.8524], ["N", 0.9508, 0.4587, 0.958], ["Nb", 0.2685, 0.1342, 0.7707], ["Nb", 0.7882, 0.2784, 0.666], ["O", 0.82, 0.1062, 0.914], ["O", 0.5233, 0.5202, 0.962], ["O", 0.571, 0.8206, 0.9109], ["O", 0.8115, 0.1541, 0.9627], ["O", 0.0607, 0.7439, 0.6903], ["Nb", 0.8635, 0.5966, 0.7187], ["O", 0.6586, 0.7914, 0.6372], ["O", 0.362, 0.1944, 0.6353], ["O", 0.2693, 0.599, 0.7373]]}, "structure_after_r2scan": {"lattice_angstrom": [[9.567, 5.524, 0.0], [-9.567, 5.524, 0.0], [0.0, 0.0, 46.948]], "sites_fractional": [["Ga", 0.9991, 0.4983, 0.5965], ["Ga", 0.1629, 0.828, 0.5977], ["Ga", 0.9977, 0.9989, 0.5983], ["Ga", 0.1666, 0.3316, 0.5976], ["Ga", 0.3319, 0.6659, 0.5984], ["Ga", 0.3357, 0.1673, 0.5968], ["Ga", 0.5046, 0.4964, 0.5967], ["Ga", 0.6678, 0.8292, 0.5986], ["Ga", 0.4982, 0.997, 0.5981], ["Ga", 0.6695, 0.3301, 0.5985], ["Ga", 0.8327, 0.6644, 0.5936], ["Ga", 0.8325, 0.1637, 0.5981], ["N", 0.1666, 0.6646, 0.5834], ["N", 0.3306, 0.9964, 0.5847], ["N", 0.1672, 0.1655, 0.5842], ["N", 0.3355, 0.4994, 0.5856], ["N", 0.501, 0.8311, 0.585], ["N", 0.5039, 0.3306, 0.5834], ["N", 0.6661, 0.6655, 0.5826], ["N", 0.8309, 0.9967, 0.5842], ["N", 0.6647, 0.1607, 0.5843], ["N", 0.8327, 0.4966, 0.5828], ["N", 0.0017, 0.8353, 0.5838], ["N", 0.0001, 0.3319, 0.5841], ["Ga", 0.1667, 0.6665, 0.5422], ["Ga", 0.333, 0.9994, 0.5427], ["Ga", 0.1665, 0.1663, 0.5426], ["Ga", 0.3336, 0.5002, 0.5429], ["Ga", 0.5006, 0.8333, 0.543], ["Ga", 0.5012, 0.3331, 0.5422], ["Ga", 0.6662, 0.6671, 0.5417], ["Ga", 0.8327, 0.9994, 0.5427], ["Ga", 0.6664, 0.1658, 0.5427], ["Ga", 0.8329, 0.4987, 0.5418], ["Ga", 0.0012, 0.8348, 0.5422], ["Ga", 0.9998, 0.333, 0.5425], ["N", 0.0, 0.5, 0.5287], ["N", 0.1667, 0.8333, 0.5287], ["N", 0.0, 0.0, 0.5287], ["N", 0.1667, 0.3333, 0.5287], ["N", 0.3333, 0.6667, 0.5287], ["N", 0.3333, 0.1667, 0.5287], ["N", 0.5, 0.5, 0.5287], ["N", 0.6667, 0.8333, 0.5287], ["N", 0.5, 0.0, 0.5287], ["N", 0.6667, 0.3333, 0.5287], ["N", 0.8333, 0.6667, 0.5287], ["N", 0.8333, 0.1667, 0.5287], ["Ga", 0.0, 0.5, 0.487], ["Ga", 0.1667, 0.8333, 0.487], ["Ga", 0.0, 0.0, 0.487], ["Ga", 0.1667, 0.3333, 0.487], ["Ga", 0.3333, 0.6667, 0.487], ["Ga", 0.3333, 0.1667, 0.487], ["Ga", 0.5, 0.5, 0.487], ["Ga", 0.6667, 0.8333, 0.487], ["Ga", 0.5, 0.0, 0.487], ["Ga", 0.6667, 0.3333, 0.487], ["Ga", 0.8333, 0.6667, 0.487], ["Ga", 0.8333, 0.1667, 0.487], ["N", 0.1667, 0.6667, 0.4734], ["N", 0.3333, 1.0, 0.4734], ["N", 0.1667, 0.1667, 0.4734], ["N", 0.3333, 0.5, 0.4734], ["N", 0.5, 0.8333, 0.4734], ["N", 0.5, 0.3333, 0.4734], ["N", 0.6667, 0.6667, 0.4734], ["N", 0.8333, 1.0, 0.4734], ["N", 0.6667, 0.1667, 0.4734], ["N", 0.8333, 0.5, 0.4734], ["N", 0.0, 0.8333, 0.4734], ["N", 1.0, 0.3333, 0.4734], ["Ga", 0.1667, 0.6667, 0.4317], ["Ga", 0.3333, 1.0, 0.4317], ["Ga", 0.1667, 0.1667, 0.4317], ["Ga", 0.3333, 0.5, 0.4317], ["Ga", 0.5, 0.8333, 0.4317], ["Ga", 0.5, 0.3333, 0.4317], ["Ga", 0.6667, 0.6667, 0.4317], ["Ga", 0.8333, 1.0, 0.4317], ["Ga", 0.6667, 0.1667, 0.4317], ["Ga", 0.8333, 0.5, 0.4317], ["Ga", 0.0, 0.8333, 0.4317], ["Ga", 1.0, 0.3333, 0.4317], ["N", 0.0, 0.5, 0.418], ["N", 0.1667, 0.8333, 0.418], ["N", 0.0, 0.0, 0.418], ["N", 0.1667, 0.3333, 0.418], ["N", 0.3333, 0.6667, 0.418], ["N", 0.3333, 0.1667, 0.418], ["N", 0.5, 0.5, 0.418], ["N", 0.6667, 0.8333, 0.418], ["N", 0.5, 0.0, 0.418], ["N", 0.6667, 0.3333, 0.418], ["N", 0.8333, 0.6667, 0.418], ["N", 0.8333, 0.1667, 0.418], ["Ga", 0.0, 0.5, 0.3763], ["Ga", 0.1667, 0.8333, 0.3763], ["Ga", 0.0, 0.0, 0.3763], ["Ga", 0.1667, 0.3333, 0.3763], ["Ga", 0.3333, 0.6667, 0.3763], ["Ga", 0.3333, 0.1667, 0.3763], ["Ga", 0.5, 0.5, 0.3763], ["Ga", 0.6667, 0.8333, 0.3763], ["Ga", 0.5, 0.0, 0.3763], ["Ga", 0.6667, 0.3333, 0.3763], ["Ga", 0.8333, 0.6667, 0.3763], ["Ga", 0.8333, 0.1667, 0.3763], ["N", 0.1667, 0.6667, 0.3627], ["N", 0.3333, 1.0, 0.3627], ["N", 0.1667, 0.1667, 0.3627], ["N", 0.3333, 0.5, 0.3627], ["N", 0.5, 0.8333, 0.3627], ["N", 0.5, 0.3333, 0.3627], ["N", 0.6667, 0.6667, 0.3627], ["N", 0.8333, 1.0, 0.3627], ["N", 0.6667, 0.1667, 0.3627], ["N", 0.8333, 0.5, 0.3627], ["N", 0.0, 0.8333, 0.3627], ["N", 1.0, 0.3333, 0.3627], ["H", 0.3333, 1.0, 0.341], ["H", 0.1667, 0.1667, 0.341], ["H", 0.3333, 0.5, 0.341], ["H", 0.5, 0.8333, 0.341], ["H", 0.6667, 0.6667, 0.341], ["H", 0.6667, 0.1667, 0.341], ["H", 0.8333, 0.5, 0.341], ["H", 0.0, 0.8333, 0.341], ["H", 1.0, 0.3333, 0.341], ["Ga", 0.9952, 0.4992, 0.9973], ["Ga", 0.1633, 0.8346, 0.9986], ["Ga", 0.0012, 0.0032, 0.9995], ["Ga", 0.1669, 0.3345, 0.0046], ["Ga", 0.3331, 0.6689, 0.9979], ["Ga", 0.3358, 0.1709, 0.9997], ["Ga", 0.5043, 0.5053, 0.0014], ["Ga", 0.6649, 0.834, 0.9992], ["Ga", 0.502, 0.0018, 0.0007], ["Ga", 0.6677, 0.3394, 0.9997], ["Ga", 0.8336, 0.6688, 0.0007], ["Ga", 0.8297, 0.1677, 0.0015], ["N", 0.1646, 0.6664, 0.0116], ["N", 0.3332, 0.002, 0.0125], ["N", 0.1697, 0.17, 0.0141], ["N", 0.3335, 0.5019, 0.0135], ["N", 0.4981, 0.8324, 0.0139], ["N", 0.5005, 0.3366, 0.0141], ["N", 0.6687, 0.6718, 0.0143], ["N", 0.8329, 0.001, 0.0132], ["N", 0.6656, 0.1725, 0.0143], ["N", 0.8338, 0.5013, 0.0143], ["N", 0.0001, 0.8371, 0.0139], ["N", 0.0004, 0.335, 0.0133], ["Ga", 0.1662, 0.6666, 0.0539], ["Ga", 0.3331, 0.9999, 0.0546], ["Ga", 0.1672, 0.1661, 0.0557], ["Ga", 0.3344, 0.5016, 0.0555], ["Ga", 0.4999, 0.8329, 0.055], ["Ga", 0.5005, 0.3336, 0.0553], ["Ga", 0.6678, 0.6682, 0.0554], ["Ga", 0.8331, 0.9992, 0.0549], ["Ga", 0.666, 0.1679, 0.0554], ["Ga", 0.8334, 0.5, 0.0551], ["Ga", 0.0001, 0.8337, 0.055], ["Ga", 0.9992, 0.3342, 0.0555], ["N", 0.0, 0.5, 0.069], ["N", 0.1667, 0.8333, 0.069], ["N", 0.0, 0.0, 0.069], ["N", 0.1667, 0.3333, 0.069], ["N", 0.3333, 0.6667, 0.069], ["N", 0.3333, 0.1667, 0.069], ["N", 0.5, 0.5, 0.069], ["N", 0.6667, 0.8333, 0.069], ["N", 0.5, 0.0, 0.069], ["N", 0.6667, 0.3333, 0.069], ["N", 0.8333, 0.6667, 0.069], ["N", 0.8333, 0.1667, 0.069], ["Ga", 0.0, 0.5, 0.1106], ["Ga", 0.1667, 0.8333, 0.1106], ["Ga", 0.0, 0.0, 0.1106], ["Ga", 0.1667, 0.3333, 0.1106], ["Ga", 0.3333, 0.6667, 0.1106], ["Ga", 0.3333, 0.1667, 0.1106], ["Ga", 0.5, 0.5, 0.1106], ["Ga", 0.6667, 0.8333, 0.1106], ["Ga", 0.5, 0.0, 0.1106], ["Ga", 0.6667, 0.3333, 0.1106], ["Ga", 0.8333, 0.6667, 0.1106], ["Ga", 0.8333, 0.1667, 0.1106], ["N", 0.1667, 0.6667, 0.1243], ["N", 0.3333, 1.0, 0.1243], ["N", 0.1667, 0.1667, 0.1243], ["N", 0.3333, 0.5, 0.1243], ["N", 0.5, 0.8333, 0.1243], ["N", 0.5, 0.3333, 0.1243], ["N", 0.6667, 0.6667, 0.1243], ["N", 0.8333, 1.0, 0.1243], ["N", 0.6667, 0.1667, 0.1243], ["N", 0.8333, 0.5, 0.1243], ["N", 0.0, 0.8333, 0.1243], ["N", 1.0, 0.3333, 0.1243], ["Ga", 0.1667, 0.6667, 0.166], ["Ga", 0.3333, 1.0, 0.166], ["Ga", 0.1667, 0.1667, 0.166], ["Ga", 0.3333, 0.5, 0.166], ["Ga", 0.5, 0.8333, 0.166], ["Ga", 0.5, 0.3333, 0.166], ["Ga", 0.6667, 0.6667, 0.166], ["Ga", 0.8333, 1.0, 0.166], ["Ga", 0.6667, 0.1667, 0.166], ["Ga", 0.8333, 0.5, 0.166], ["Ga", 0.0, 0.8333, 0.166], ["Ga", 1.0, 0.3333, 0.166], ["N", 0.0, 0.5, 0.1796], ["N", 0.1667, 0.8333, 0.1796], ["N", 0.0, 0.0, 0.1796], ["N", 0.1667, 0.3333, 0.1796], ["N", 0.3333, 0.6667, 0.1796], ["N", 0.3333, 0.1667, 0.1796], ["N", 0.5, 0.5, 0.1796], ["N", 0.6667, 0.8333, 0.1796], ["N", 0.5, 0.0, 0.1796], ["N", 0.6667, 0.3333, 0.1796], ["N", 0.8333, 0.6667, 0.1796], ["N", 0.8333, 0.1667, 0.1796], ["Ga", 0.0, 0.5, 0.2213], ["Ga", 0.1667, 0.8333, 0.2213], ["Ga", 0.0, 0.0, 0.2213], ["Ga", 0.1667, 0.3333, 0.2213], ["Ga", 0.3333, 0.6667, 0.2213], ["Ga", 0.3333, 0.1667, 0.2213], ["Ga", 0.5, 0.5, 0.2213], ["Ga", 0.6667, 0.8333, 0.2213], ["Ga", 0.5, 0.0, 0.2213], ["Ga", 0.6667, 0.3333, 0.2213], ["Ga", 0.8333, 0.6667, 0.2213], ["Ga", 0.8333, 0.1667, 0.2213], ["N", 0.1667, 0.6667, 0.2349], ["N", 0.3333, 1.0, 0.2349], ["N", 0.1667, 0.1667, 0.2349], ["N", 0.3333, 0.5, 0.2349], ["N", 0.5, 0.8333, 0.2349], ["N", 0.5, 0.3333, 0.2349], ["N", 0.6667, 0.6667, 0.2349], ["N", 0.8333, 1.0, 0.2349], ["N", 0.6667, 0.1667, 0.2349], ["N", 0.8333, 0.5, 0.2349], ["N", 0.0, 0.8333, 0.2349], ["N", 1.0, 0.3333, 0.2349], ["H", 0.3333, 1.0, 0.2566], ["H", 0.1667, 0.1667, 0.2566], ["H", 0.3333, 0.5, 0.2566], ["H", 0.5, 0.8333, 0.2566], ["H", 0.6667, 0.6667, 0.2566], ["H", 0.6667, 0.1667, 0.2566], ["H", 0.8333, 0.5, 0.2566], ["H", 0.0, 0.8333, 0.2566], ["H", 1.0, 0.3333, 0.2566], ["O", 0.145, 0.7993, 0.6379], ["N", 0.9581, 0.7826, 0.7379], ["Nb", 0.3275, 0.835, 0.6588], ["O", 0.9549, 0.0039, 0.8699], ["Nb", 0.8582, 0.5382, 0.9358], ["O", 0.853, 0.1707, 0.6371], ["O", 0.1282, 0.9253, 0.7863], ["Nb", 0.8228, 0.8747, 0.7376], ["O", 0.9854, 0.0164, 0.6369], ["O", 0.6542, 0.1634, 0.686], ["Nb", 0.6629, 0.9941, 0.9376], ["N", 0.4713, 0.316, 0.6982], ["O", 0.6558, 0.831, 0.9595], ["O", 0.1673, 0.1466, 0.683], ["Nb", 0.2515, 0.4545, 0.7633], ["O", 0.7437, 0.3328, 0.7685], ["O", 0.3588, 0.2048, 0.9604], ["O", 0.2838, 0.2895, 0.7526], ["N", 0.3584, 0.6513, 0.9587], ["B", 0.4789, 0.1464, 0.822], ["Nb", 0.9425, 0.433, 0.7746], ["O", 0.1326, 0.1813, 0.8986], ["O", 0.12, 0.3435, 0.9389], ["O", 0.1388, 0.1705, 0.797], ["Nb", 0.6399, 0.5336, 0.8724], ["O", 0.3883, 0.8679, 0.8772], ["Nb", 0.9225, 0.4806, 0.8784], ["O", 0.7798, 0.5099, 0.857], ["O", 0.0717, 0.5446, 0.8468], ["Nb", 0.5028, 0.3865, 0.7354], ["O", 0.8439, 0.6572, 0.9626], ["O", 0.2605, 0.001, 0.9063], ["O", 0.8064, 0.2555, 0.8564], ["N", 0.5917, 0.1661, 0.8037], ["Nb", 0.453, 0.6832, 0.7152], ["O", 0.6524, 0.3632, 0.9603], ["O", 0.4892, 0.2518, 0.9045], ["Nb", 0.4859, 0.7777, 0.8729], ["O", 0.1928, 0.1255, 0.8544], ["N", 0.4963, 0.6063, 0.6853], ["Nb", 0.6445, 0.6446, 0.6594], ["O", 0.3901, 0.7916, 0.6928], ["O", 0.9622, 0.5023, 0.7371], ["N", 0.2038, 0.3797, 0.8548], ["Nb", 0.8075, 0.8846, 0.8463], ["O", 0.4639, 0.9758, 0.6378], ["B", 0.6089, 0.2443, 0.7776], ["N", 0.6592, 0.7141, 0.8634], ["O", 0.7971, 0.6568, 0.684], ["Nb", 0.1002, 0.9255, 0.708], ["O", 0.452, 0.5337, 0.7438], ["Nb", 0.9578, 0.1473, 0.789], ["O", 0.285, 0.9812, 0.6824], ["Nb", 0.3051, 0.3032, 0.8341], ["O", 0.1536, 0.5322, 0.7902], ["O", 0.3671, 0.1598, 0.8127], ["O", 0.1518, 0.3195, 0.6372], ["Nb", 0.4984, 0.3467, 0.9382], ["O", 0.8674, 0.4726, 0.6833], ["O", 0.7943, 0.7879, 0.774], ["Nb", 0.727, 0.1326, 0.8294], ["O", 0.8944, 0.8038, 0.8241], ["N", 0.8038, 0.3604, 0.9108], ["O", 0.9945, 0.516, 0.6358], ["Nb", 0.9197, 0.3011, 0.9306], ["N", 0.4878, 0.2377, 0.763], ["O", 0.7032, 0.3147, 0.6357], ["N", 0.2174, 0.0264, 0.7368], ["O", 0.0587, 0.33, 0.7578], ["Nb", 0.9536, 0.7735, 0.7873], ["O", 0.8888, 0.0503, 0.7533], ["Nb", 0.2105, 0.525, 0.8304], ["O", 0.3654, 0.6012, 0.8962], ["O", 0.5653, 0.0577, 0.9107], ["O", 0.0439, 0.0387, 0.962], ["O", 0.9606, 0.8511, 0.916], ["O", 0.382, 0.68, 0.8388], ["O", 0.6587, 0.5234, 0.9128], ["O", 0.8416, 0.669, 0.6328], ["Nb", 0.4319, 0.0646, 0.8897], ["O", 0.9481, 0.2478, 0.6846], ["B", 0.0941, 0.1024, 0.874], ["O", 0.3197, 0.6916, 0.6372], ["Nb", 0.958, 0.6369, 0.6571], ["N", 0.6993, 0.513, 0.7369], ["O", 0.6365, 0.8185, 0.7276], ["Nb", 0.2069, 0.3819, 0.9027], ["N", 0.4722, 0.3985, 0.8529], ["O", 0.5355, 0.0, 0.9629], ["O", 0.4944, 0.1159, 0.8498], ["O", 0.945, 0.5984, 0.7903], ["Nb", 0.3451, 0.1729, 0.6742], ["Nb", 0.1084, 0.9544, 0.9354], ["O", 0.548, 0.4987, 0.6347], ["O", 0.1495, 0.8457, 0.96], ["Nb", 0.479, 0.6414, 0.9364], ["Nb", 0.0249, 0.1757, 0.6591], ["O", 0.3182, 0.4435, 0.8024], ["O", 0.9376, 0.95, 0.7036], ["N", 0.892, 0.2695, 0.8016], ["N", 0.9793, 0.6246, 0.9034], ["O", 0.3812, 0.4226, 0.9213], ["O", 0.0456, 0.4057, 0.8954], ["N", 0.8249, 0.0173, 0.8148], ["O", 0.6481, 0.9434, 0.8529], ["N", 0.954, 0.4618, 0.9581], ["Nb", 0.2764, 0.1316, 0.7718], ["Nb", 0.7952, 0.278, 0.6661], ["O", 0.8237, 0.1098, 0.9147], ["O", 0.5266, 0.5231, 0.9624], ["O", 0.5729, 0.8242, 0.9115], ["O", 0.8125, 0.1603, 0.9629], ["O", 0.0664, 0.7389, 0.6904], ["Nb", 0.8688, 0.5907, 0.7194], ["O", 0.6665, 0.7946, 0.6376], ["O", 0.3614, 0.1945, 0.6355], ["O", 0.2753, 0.5974, 0.7378]]}, "definitions": "The barrier for holes is the channel's valence edge less the insulator's, and that for electrons is the insulator's conduction edge less the channel's. By our own rule, the glass's valence edge passes over one filled level for every 20 anions, which in oxides usually puts it 0.2 to 0.7 eV under the highest, and with nitrogen can put it further. Its conduction edge passes over up to as many empty levels that are spread over fewer than ten atoms.", "run_times": ["r²SCAN and HSE06 on the channel's crystal (4 atoms): 11 s on 16 vCPUs (Intel Xeon).", "melt, quench and vibrations of the glass with PET-MAD, 6 runs (102 atoms): 1,749 to 2,222 s each on 4 vCPUs (AMD EPYC).", "r²SCAN relaxation of the glass in the DFT code, 6 runs (102 atoms): 201 to 1,009 s each on 16 vCPUs (Intel Xeon).", "levels of the glass in the DFT code, once with HSE06 and twice with dielectric-dependent PBE0, 6 runs (102 atoms): 433 to 757 s each on 16 vCPUs (Intel Xeon).", "melt and quench of the insulator on the channel with PET-MAD, 10 runs (285 atoms): 523 to 1,616 s each on 16 vCPUs (AMD EPYC, Intel Xeon).", "r²SCAN relaxation of the stack in the DFT code, 10 runs (375 atoms): 685 to 2,504 s each on 16 vCPUs (Intel Xeon)."]}